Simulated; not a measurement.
{"formula": "Cs4FeO3", "space_group": "P-1", "property": "dielectric response", "method": {"name": "r²SCAN+U+rVV10 (U = 2.5 eV on Fe) finite displacements for the vibrations and the Born charges, by forces and Berry phases, and HSE06 perturbation theory for the electronic permittivity, at 0 K, in its magnetic order", "program": "dft", "known_error": "In our tests of this method on magnetic insulators in which HSE06 gave a value, most of them with a U, the electronic permittivity was typically 5% from the measured one (12 crystals, whose mean errors reached 10%), and the static one typically 7% (15, many measured at room temperature, whose mean errors reached 21%)."}, "notes": ["Perturbation theory here doesn't take r²SCAN with spin, so the electronic permittivity is HSE06's, on the same structure.", "The indices and the reflectance, at normal incidence, hold well below the gap and above the vibrations, and the polarisability is by Clausius and Mossotti's relation. A single permittivity is a mean over directions, and the single index and the reflectance follow from the mean electronic permittivity. The principal indices are listed lowest first, and the birefringence is their spread.", "Tensors have x along a and y in the plane of a and b, and a Born tensor is that of the atom at its site's listed position, with a row for each direction of the field. An element's sites are numbered in the structure's order.", "The listed frequencies are harmonic, at Γ and transverse, with each degenerate set given once. Stability away from Γ wasn't calculated.", "The remaining notes are on the crystal's structure and ground state.", "In our tests on oxides, the gap in r²SCAN with a U missed measured ones by 0.5 eV on average, and was about as often too wide as too narrow.", "r²SCAN+U+rVV10 can choose the wrong magnetic order, or give one to a crystal that really has none."], "values": {"static_permittivity": 10.4, "electronic_permittivity": 3.47, "ionic_permittivity": 6.91, "refractive_index": 1.86, "principal_refractive_indices": [1.844, 1.866, 1.876], "birefringence": 0.032, "reflectance_below_the_gap": 0.091, "electronic_polarisability_Å3_per_formula_unit": 22.3, "static_permittivity_tensor": [[11.0, -0.1, 0.5], [-0.1, 9.61, -0.55], [0.5, -0.55, 10.5]], "electronic_permittivity_tensor": [[3.47, 0.04, -0.02], [0.04, 3.42, 0.01], [-0.02, 0.01, 3.51]], "born_charges_e": [{"site": "Cs1", "mean": 1.35, "tensor": [[1.64, 0.05, 0.06], [0.04, 0.99, -0.15], [0.1, -0.12, 1.41]]}, {"site": "Cs2", "mean": 1.32, "tensor": [[1.35, -0.02, -0.02], [-0.01, 1.26, -0.02], [-0.04, 0.03, 1.36]]}, {"site": "Cs3", "mean": 1.32, "tensor": [[1.25, -0.29, -0.01], [-0.29, 1.57, 0.07], [0.01, 0.04, 1.15]]}, {"site": "Cs4", "mean": 1.31, "tensor": [[1.14, 0.26, -0.04], [0.24, 1.5, 0.05], [-0.08, 0.04, 1.3]]}, {"site": "Fe", "mean": 1.06, "tensor": [[1.87, 0.21, 0.43], [0.26, 1.4, -1.01], [0.44, -1.21, -0.09]]}, {"site": "O1", "mean": -2.16, "tensor": [[-2.31, 0.17, -0.33], [0.16, -2.29, 0.4], [-0.28, 0.47, -1.87]]}, {"site": "O2", "mean": -2.11, "tensor": [[-2.07, -0.38, 0.08], [-0.32, -2.6, 0.39], [0.09, 0.42, -1.65]]}, {"site": "O3", "mean": -2.1, "tensor": [[-2.87, 0, -0.17], [-0.08, -1.83, 0.28], [-0.22, 0.33, -1.61]]}], "infrared_active_frequencies_cm-1": [37, 47, 50, 62, 67, 75, 81, 89, 94, 113, 123, 134, 139, 164, 176, 215, 224, 251, 519, 545, 558], "permittivity_that_each_adds": [0.22, 0.28, 0.06, 0.09, 0.21, 0.13, 0.11, 0.03, 0.1, 1.54, 1.33, 0.55, 0.62, 0.19, 0.01, 0.41, 0.32, 0.32, 0.19, 0.17, 0.04], "other_optical_frequencies_cm-1": [34, 42, 47, 56, 59, 64, 65, 76, 79, 85, 91, 95, 117, 128, 133, 143, 149, 161, 227, 243, 264, 520, 541, 561], "highest_polar_longitudinal_frequency_cm-1": 596}, "structure": {"cell": {"a": 7.01, "b": 7.041, "c": 9.848, "alpha": 80.99, "beta": 71.12, "gamma": 64.21}, "sites": [["Cs", "2i", 0.0193, 0.2579, 0.4069], ["Cs", "2i", 0.207, 0.2025, 0.0099], ["Cs", "2i", 0.2661, 0.6498, 0.1477], ["Cs", "2i", 0.4442, 0.2134, 0.6191], ["Fe", "2i", 0.3136, 0.7965, 0.7638], ["O", "2i", 0.1309, 0.0193, 0.6666], ["O", "2i", 0.2664, 0.551, 0.8271], ["O", "2i", 0.4471, 0.1769, 0.206]], "relaxed_in": "r²SCAN+U+rVV10 (U = 2.5 eV on Fe)", "starting_structure": "a calculated one from the Materials Project"}, "ground_state": {"method": "r²SCAN+U+rVV10", "program": "dft", "energy_above_hull_meV_per_atom": 0, "magnetic_order": "antiferromagnetic"}, "notes_on_the_results": {"notes": ["Of the 6.91 that the ions add to the mean permittivity, 1.54 comes from the vibration at 113 cm⁻¹ (kinetic energy 41% O, 37% Fe and 22% Cs), 1.33 from that at 123 cm⁻¹ (42% O, 31% Fe and 27% Cs) and 0.62 from that at 139 cm⁻¹ (43% O, 34% Fe and 23% Cs). The lowest vibration that adds 0.1 or more is at 37 cm⁻¹ (96% Cs), and adds 0.22. The polar vibrations' mean frequency, weighted by what each adds and taken over inverse squares, is 96 cm⁻¹.", "The lowest optical vibration's kinetic energy is 88% Cs, and the highest one's 95% O.", "The structure's symmetry forbids piezoelectricity.", "For comparison, the crystal was relaxed again and calculated wholly in PBEsol, with a U of 3.5 eV on Fe, without dispersion forces. Its volume there is 0.7% smaller. Its gap on the k-mesh is then 1.57 eV. That gives a mean electronic permittivity of 4.02 and a static one of 12.1, with the lowest vibration at 31 cm⁻¹. That relaxation, and any run in PBEsol with phonons or Berry phases, count in this record's times, but not in its values."]}, "run_times": {"this_property": ["r²SCAN+U+rVV10 finite-difference Γ-point phonons with their ground state (32 atoms, 24 k-points, spin-polarised): 44 min on 16 vCPUs (AMD EPYC).", "r²SCAN+U+rVV10 single point with Berry-phase polarisation, 49 runs (32 atoms, 36 k-points, spin-polarised): 44 to 91 s each on 16 vCPUs (AMD EPYC), summing to 55 min.", "HSE06 single point (32 atoms, 8 k-points, spin-polarised): 26 min on 16 vCPUs (AMD EPYC).", "HSE06 DFPT permittivity and Born charges with their ground state (32 atoms, 8 k-points, further k-points of its own for the field's response, spin-polarised): 18 min on 32 vCPUs (AMD EPYC).", "PBEsol+U single point, 3 runs (32 atoms, spin-polarised): from 14 s (12 k-points) to 28 s (60 k-points) on 16 vCPUs (AMD EPYC), summing to 56 s.", "PBEsol+U search for the lowest filling of the orbitals (32 atoms, 4 k-points, spin-polarised, light settings): 26 s on 4 vCPUs (AMD EPYC).", "PBEsol+U relaxation (32 atoms, 12 k-points, spin-polarised, 5 steps): 18 s on 16 vCPUs (AMD EPYC).", "PBEsol+U single point with band energies, 2 runs (32 atoms, 60 k-points, spin-polarised): 52 s (bands at 29 k-points) and 1.7 min (bands at 83 k-points) on 16 vCPUs (AMD EPYC).", "PBEsol+U DFPT Γ-point phonons, permittivity and Born charges with their ground state (32 atoms, 24 k-points, further k-points of its own for the field's response, spin-polarised): 5.9 min on 16 vCPUs (AMD EPYC).", "Together these used 46 vCPU-hours."]}}